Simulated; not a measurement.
{"formula": "MgSn3Te4", "space_group": "P4/mmm", "property": "surface energy and work function", "of": {"face": "(0 0 1)", "termination": "half a plane of SnTe, with Sn at 3.15 Å beneath it as cut"}, "method": {"name": "r²SCAN+rVV10 on a slab", "program": "dft", "known_error": "In our r²SCAN tests, work functions were 0.2 eV too low on average and up to 0.7 (37 faces of 16 crystals), and five elements' mean surface energies within 21% of measurement; compounds' are untested."}, "notes": ["The surface stress is rough: in our test on one face of a metal, it went from 0.8 to 1.9 N/m with the mesh and the thickness.", "The cut leaves half of one plane on each side, and a face that ends in a whole plane can have very different values.", "The cut breaks 20.4 Sn–Te (3.13 to 3.25 Å) bonds per nm², for the two new faces together.", "The slab is bare and stoichiometric. A learned potential (PET-OMat) chose its cut and starting positions, from which r²SCAN+rVV10 relaxed it. A reconstruction may have been missed, and no other thickness was tried.", "The values leave out spin–orbit coupling."], "caution": "Some of these results are doubtful; see the notes after them.", "structure": {"cell": {"a": 4.432, "c": 12.427}, "sites": [["Mg", "1a", 0, 0, 0], ["Sn", "1b", 0, 0, 0.5], ["Sn", "2h", 0.5, 0.5, 0.2464], ["Te", "1c", 0.5, 0.5, 0], ["Te", "1d", 0.5, 0.5, 0.5], ["Te", "2g", 0, 0, 0.2389]], "relaxed_in": "r²SCAN+rVV10", "starting_structure": "a calculated one from the Alexandria database", "slab": {"atoms": 16, "thickness_A": 12.4, "surface_cell": {"a": 4.43, "b": 8.87, "gamma": 90.0}}}, "values": {"surface_energy_J_per_m2": 0.35, "work_function_eV": null, "tensile_surface_stress_averaged_over_directions_N_per_m": 0.4, "outer_atoms_move_out_from_slab_middle_A": {"Sn": -0.49, "Te": -0.2}}, "ground_state": {"method": "r²SCAN+rVV10", "program": "dft", "energy_above_hull_meV_per_atom": 32, "magnetic_order": "none"}, "notes_on_the_results": {"notes": ["The crystal has next to no gap, but the slab has one of 0.62 eV, and its Fermi level is taken at the middle of that. So its levels are unreliable, and aren't given as values.", "The atoms of so soft a crystal can stay where the learned potential left them, with forces under the limit, so the outer atoms' moves are unsure.", "Another cut of this face gives 0.32 J/m², as the mean of its two sides."]}, "run_times": {"this_property": ["The learned potential PET-OMat, first guess at the structure, which DFT may not use (8 atoms): 11 s on 4 vCPUs (AMD EPYC).", "The learned potential PET-OMat, screening and relaxations of candidate slabs, 3 runs (at most 112 atoms): from 36 s (1 face) to 3.2 min (14 faces) on 16 vCPUs, summing to 4.4 min.", "r²SCAN+rVV10 relaxation in a fixed cell, 5 runs (cell with vacuum): from 10 s (8 atoms, 81 k-points, 4 steps) to 59 s (24 atoms, 27 k-points, 6 steps) on 16 vCPUs, summing to 2.9 min.", "r²SCAN+rVV10 single point, 8 runs: from 11 s (8 atoms, 1,014 k-points) to 64 s (24 atoms, 65 k-points, cell with vacuum) on 16 vCPUs, summing to 4.3 min.", "r²SCAN+rVV10 single point (8 atoms, 169 k-points, cell with vacuum): 32 s on 4 vCPUs (Intel Xeon).", "r²SCAN+rVV10 single point with band energies, 5 runs (cell with vacuum): from 17 s (8 atoms, 169 k-points, bands at 23 k-points) to 64 s (24 atoms, 65 k-points, bands at 21 k-points) on 16 vCPUs (AMD EPYC), summing to 4.0 min.", "Together these used 4.2 vCPU-hours.", "These runs were for 5 cuts of its faces together."]}}